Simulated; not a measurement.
{"material": "amorphous La₀.₆Y₀.₄O₁.₅ on 4H-SiC", "family": "amorphous insulators on GaN and silicon carbide", "design": {"channel": "4H-SiC", "host": "La", "guest": "Y", "share": 0.4, "nitrogen": 0}, "what": "one periodic stack of amorphous La₀.₆Y₀.₄O₁.₅ and 4H-SiC(0001), with two interfaces", "formula": "La20Y14C120H24O63Si120", "method": "Quenched from the melt with the learned potential PET-MAD, and partly relaxed in r²SCAN with the channel's inner planes held. The barriers use this stack's line-up, HSE06 edges for the channel, and dielectric-dependent PBE0 edges for the vibrating glass. The channel is two mirrored halves, whose backs are capped with hydrogen and face each other across a gap.", "check_against_measurements": {"summary": "Barriers for holes were compared with 18 photoemission values from three groups, mostly of simple oxides on GaN. A change of insulator within one group's values was 0.63 eV off, against 1.03 eV for predicting no change, but among the metal oxides alone it was hardly better than predicting no change. Barriers for electrons failed the same check (1.6 eV off, no better than no change), and oxynitrides, the interface's own dipole and the other properties are unchecked.", "properties": {"barrier for holes": {"bar": "missed, with an error in a change of 0.63 eV, where 0.5 was allowed and predicting no change gives 1.03", "least_change_taken_as_resolved": "0.65 eV"}}, "failed": {"barrier for electrons": "an error in a change of 1.63 eV, against a bar of 0.50 and 1.60 for predicting no change"}}, "known_limit": "Against 12 measured cases on GaN and SiC, ten of this method's conduction edges were within about 0.8 eV, as often high as low. MgO's was about 3 eV too low, and that of an oxide of Al and Ti 1.5 eV too high. So a change in the barrier for electrons between insulators was no better than predicting none.", "caveats": ["By our own rule, a cell is partly crystallised if its cations' strongest Bragg peak is over half a perfect crystal's. Glassy ones have 0.15 to 0.4 of it, and some lie between.", "The hybrid's gaps of these glasses can miss those of real films by about 2 eV either way. Silica's is 9.9 eV against a measured 8.9 (Afanas'ev and Stesmans, 2000), and MgO's barriers on GaN are 2.3 eV for holes and 0.1 for electrons, against a measured 1.2 and 2.8 (Supardan and colleagues, 2019)."], "caution": "Some of these results are doubtful; see the notes after them.", "quench_ps": 13.8, "partly_crystallised": false, "strongest_bragg_peak_of_the_cations": 0.425, "barriers_ev": {"electrons": -0.707, "holes": 2.868}, "r2scan_gap_at_one_k_point_ev": 1.572, "largest_force_left_ev_angstrom": 0.091, "structure_from_learned_potential": {"lattice_angstrom": [[9.228, 5.328, 0.0], [-9.228, 5.328, 0.0], [0.0, 0.0, 45.856]], "sites_fractional": [["Si", 0.9942, 0.4965, 0.5969], ["Si", 0.1641, 0.835, 0.5982], ["Si", 0.0029, 0.0038, 0.5979], ["Si", 0.1631, 0.3354, 0.598], ["Si", 0.3247, 0.6662, 0.5982], ["Si", 0.3323, 0.1705, 0.5982], ["Si", 0.4967, 0.504, 0.598], ["Si", 0.6644, 0.8308, 0.5992], ["Si", 0.5044, 0.0017, 0.5985], ["Si", 0.6647, 0.3328, 0.5979], ["Si", 0.8309, 0.6637, 0.5979], ["Si", 0.8336, 0.1623, 0.5971], ["C", 0.1608, 0.667, 0.584], ["C", 0.3341, 0.0019, 0.5853], ["C", 0.1672, 0.1696, 0.5838], ["C", 0.33, 0.5023, 0.5841], ["C", 0.4975, 0.8317, 0.585], ["C", 0.4989, 0.3358, 0.5847], ["C", 0.6655, 0.6667, 0.5841], ["C", 0.832, 0.9958, 0.5841], ["C", 0.6673, 0.1673, 0.584], ["C", 0.8297, 0.498, 0.5836], ["C", 0.9985, 0.8339, 0.5844], ["C", 0.9972, 0.3323, 0.5834], ["Si", 0.1657, 0.6668, 0.5428], ["Si", 0.3335, 0.0003, 0.5434], ["Si", 0.1668, 0.1672, 0.5428], ["Si", 0.3328, 0.5005, 0.543], ["Si", 0.4997, 0.8329, 0.5433], ["Si", 0.4998, 0.3338, 0.5431], ["Si", 0.6665, 0.6669, 0.543], ["Si", 0.8329, 0.9987, 0.5429], ["Si", 0.6668, 0.1668, 0.5429], ["Si", 0.8325, 0.4995, 0.5426], ["Si", 0.9997, 0.8334, 0.5431], ["Si", 0.9996, 0.3331, 0.5426], ["C", 0.1667, 0.5, 0.5291], ["C", 0.3333, 0.8333, 0.5291], ["C", 0.1667, 1.0, 0.5291], ["C", 0.3333, 0.3333, 0.5291], ["C", 0.5, 0.6667, 0.5291], ["C", 0.5, 0.1667, 0.5291], ["C", 0.6667, 0.5, 0.5291], ["C", 0.8333, 0.8333, 0.5291], ["C", 0.6667, 1.0, 0.5291], ["C", 0.8333, 0.3333, 0.5291], ["C", 0.0, 0.6667, 0.5291], ["C", 0.0, 0.1667, 0.5291], ["Si", 0.1667, 0.5, 0.4878], ["Si", 0.3333, 0.8333, 0.4878], ["Si", 0.1667, 1.0, 0.4878], ["Si", 0.3333, 0.3333, 0.4878], ["Si", 0.5, 0.6667, 0.4878], ["Si", 0.5, 0.1667, 0.4878], ["Si", 0.6667, 0.5, 0.4878], ["Si", 0.8333, 0.8333, 0.4878], ["Si", 0.6667, 1.0, 0.4878], ["Si", 0.8333, 0.3333, 0.4878], ["Si", 0.0, 0.6667, 0.4878], ["Si", 0.0, 0.1667, 0.4878], ["C", 0.1667, 0.6667, 0.474], ["C", 0.3333, 0.0, 0.474], ["C", 0.1667, 0.1667, 0.474], ["C", 0.3333, 0.5, 0.474], ["C", 0.5, 0.8333, 0.474], ["C", 0.5, 0.3333, 0.474], ["C", 0.6667, 0.6667, 0.474], ["C", 0.8333, 0.0, 0.474], ["C", 0.6667, 0.1667, 0.474], ["C", 0.8333, 0.5, 0.474], ["C", 0.0, 0.8333, 0.474], ["C", 0.0, 0.3333, 0.474], ["Si", 0.1667, 0.6667, 0.4329], ["Si", 0.3333, 0.0, 0.4329], ["Si", 0.1667, 0.1667, 0.4329], ["Si", 0.3333, 0.5, 0.4329], ["Si", 0.5, 0.8333, 0.4329], ["Si", 0.5, 0.3333, 0.4329], ["Si", 0.6667, 0.6667, 0.4329], ["Si", 0.8333, 0.0, 0.4329], ["Si", 0.6667, 0.1667, 0.4329], ["Si", 0.8333, 0.5, 0.4329], ["Si", 0.0, 0.8333, 0.4329], ["Si", 0.0, 0.3333, 0.4329], ["C", 1.0, 0.5, 0.4193], ["C", 0.1667, 0.8333, 0.4193], ["C", 0.0, 0.0, 0.4193], ["C", 0.1667, 0.3333, 0.4193], ["C", 0.3333, 0.6667, 0.4193], ["C", 0.3333, 0.1667, 0.4193], ["C", 0.5, 0.5, 0.4193], ["C", 0.6667, 0.8333, 0.4193], ["C", 0.5, 1.0, 0.4193], ["C", 0.6667, 0.3333, 0.4193], ["C", 0.8333, 0.6667, 0.4193], ["C", 0.8333, 0.1667, 0.4193], ["Si", 1.0, 0.5, 0.378], ["Si", 0.1667, 0.8333, 0.378], ["Si", 0.0, 0.0, 0.378], ["Si", 0.1667, 0.3333, 0.378], ["Si", 0.3333, 0.6667, 0.378], ["Si", 0.3333, 0.1667, 0.378], ["Si", 0.5, 0.5, 0.378], ["Si", 0.6667, 0.8333, 0.378], ["Si", 0.5, 1.0, 0.378], ["Si", 0.6667, 0.3333, 0.378], ["Si", 0.8333, 0.6667, 0.378], ["Si", 0.8333, 0.1667, 0.378], ["C", 0.1667, 0.6667, 0.3642], ["C", 0.3333, 0.0, 0.3642], ["C", 0.1667, 0.1667, 0.3642], ["C", 0.3333, 0.5, 0.3642], ["C", 0.5, 0.8333, 0.3642], ["C", 0.5, 0.3333, 0.3642], ["C", 0.6667, 0.6667, 0.3642], ["C", 0.8333, 0.0, 0.3642], ["C", 0.6667, 0.1667, 0.3642], ["C", 0.8333, 0.5, 0.3642], ["C", 0.0, 0.8333, 0.3642], ["C", 0.0, 0.3333, 0.3642], ["H", 0.1667, 0.6667, 0.3409], ["H", 0.3333, 0.0, 0.3409], ["H", 0.1667, 0.1667, 0.3409], ["H", 0.3333, 0.5, 0.3409], ["H", 0.5, 0.8333, 0.3409], ["H", 0.5, 0.3333, 0.3409], ["H", 0.6667, 0.6667, 0.3409], ["H", 0.8333, 0.0, 0.3409], ["H", 0.6667, 0.1667, 0.3409], ["H", 0.8333, 0.5, 0.3409], ["H", 0.0, 0.8333, 0.3409], ["H", 0.0, 0.3333, 0.3409], ["Si", 0.0076, 0.5004, 0.9987], ["Si", 0.1686, 0.8327, 0.9997], ["Si", 0.9977, 0.0018, 0.0005], ["Si", 0.1774, 0.3358, 0.001], ["Si", 0.3379, 0.6661, 0.0014], ["Si", 0.3313, 0.1625, 0.0], ["Si", 0.5071, 0.5098, 0.9998], ["Si", 0.6673, 0.8392, 0.001], ["Si", 0.4972, 0.9968, 0.9988], ["Si", 0.6675, 0.3348, 0.9978], ["Si", 0.8369, 0.6721, 0.9991], ["Si", 0.836, 0.1692, 0.9985], ["C", 0.1687, 0.6667, 0.0136], ["C", 0.3337, 0.9989, 0.0137], ["C", 0.1674, 0.1649, 0.0142], ["C", 0.3395, 0.502, 0.015], ["C", 0.5004, 0.8353, 0.0146], ["C", 0.5008, 0.3352, 0.012], ["C", 0.6723, 0.6726, 0.0139], ["C", 0.8342, 0.0045, 0.0141], ["C", 0.667, 0.1678, 0.012], ["C", 0.8366, 0.5016, 0.0115], ["C", 0.0023, 0.8356, 0.0133], ["C", 0.0047, 0.3339, 0.0129], ["Si", 0.1666, 0.6665, 0.0548], ["Si", 0.3334, 0.9996, 0.0548], ["Si", 0.1667, 0.1661, 0.0551], ["Si", 0.3346, 0.5003, 0.0554], ["Si", 0.5, 0.834, 0.0552], ["Si", 0.5002, 0.3336, 0.0542], ["Si", 0.6677, 0.6676, 0.0549], ["Si", 0.8335, 0.0012, 0.055], ["Si", 0.6666, 0.1669, 0.054], ["Si", 0.8338, 0.5001, 0.054], ["Si", 0.0002, 0.8336, 0.0547], ["Si", 0.0005, 0.3333, 0.0544], ["C", 0.1667, 0.5, 0.0685], ["C", 0.3333, 0.8333, 0.0685], ["C", 0.1667, 1.0, 0.0685], ["C", 0.3333, 0.3333, 0.0685], ["C", 0.5, 0.6667, 0.0685], ["C", 0.5, 0.1667, 0.0685], ["C", 0.6667, 0.5, 0.0685], ["C", 0.8333, 0.8333, 0.0685], ["C", 0.6667, 1.0, 0.0685], ["C", 0.8333, 0.3333, 0.0685], ["C", 0.0, 0.6667, 0.0685], ["C", 0.0, 0.1667, 0.0685], ["Si", 0.1667, 0.5, 0.1098], ["Si", 0.3333, 0.8333, 0.1098], ["Si", 0.1667, 1.0, 0.1098], ["Si", 0.3333, 0.3333, 0.1098], ["Si", 0.5, 0.6667, 0.1098], ["Si", 0.5, 0.1667, 0.1098], ["Si", 0.6667, 0.5, 0.1098], ["Si", 0.8333, 0.8333, 0.1098], ["Si", 0.6667, 1.0, 0.1098], ["Si", 0.8333, 0.3333, 0.1098], ["Si", 0.0, 0.6667, 0.1098], ["Si", 0.0, 0.1667, 0.1098], ["C", 0.1667, 0.6667, 0.1236], ["C", 0.3333, 0.0, 0.1236], ["C", 0.1667, 0.1667, 0.1236], ["C", 0.3333, 0.5, 0.1236], ["C", 0.5, 0.8333, 0.1236], ["C", 0.5, 0.3333, 0.1236], ["C", 0.6667, 0.6667, 0.1236], ["C", 0.8333, 0.0, 0.1236], ["C", 0.6667, 0.1667, 0.1236], ["C", 0.8333, 0.5, 0.1236], ["C", 0.0, 0.8333, 0.1236], ["C", 0.0, 0.3333, 0.1236], ["Si", 0.1667, 0.6667, 0.1647], ["Si", 0.3333, 0.0, 0.1647], ["Si", 0.1667, 0.1667, 0.1647], ["Si", 0.3333, 0.5, 0.1647], ["Si", 0.5, 0.8333, 0.1647], ["Si", 0.5, 0.3333, 0.1647], ["Si", 0.6667, 0.6667, 0.1647], ["Si", 0.8333, 0.0, 0.1647], ["Si", 0.6667, 0.1667, 0.1647], ["Si", 0.8333, 0.5, 0.1647], ["Si", 0.0, 0.8333, 0.1647], ["Si", 0.0, 0.3333, 0.1647], ["C", 1.0, 0.5, 0.1783], ["C", 0.1667, 0.8333, 0.1783], ["C", 0.0, 0.0, 0.1783], ["C", 0.1667, 0.3333, 0.1783], ["C", 0.3333, 0.6667, 0.1783], ["C", 0.3333, 0.1667, 0.1783], ["C", 0.5, 0.5, 0.1783], ["C", 0.6667, 0.8333, 0.1783], ["C", 0.5, 1.0, 0.1783], ["C", 0.6667, 0.3333, 0.1783], ["C", 0.8333, 0.6667, 0.1783], ["C", 0.8333, 0.1667, 0.1783], ["Si", 1.0, 0.5, 0.2196], ["Si", 0.1667, 0.8333, 0.2196], ["Si", 0.0, 0.0, 0.2196], ["Si", 0.1667, 0.3333, 0.2196], ["Si", 0.3333, 0.6667, 0.2196], ["Si", 0.3333, 0.1667, 0.2196], ["Si", 0.5, 0.5, 0.2196], ["Si", 0.6667, 0.8333, 0.2196], ["Si", 0.5, 1.0, 0.2196], ["Si", 0.6667, 0.3333, 0.2196], ["Si", 0.8333, 0.6667, 0.2196], ["Si", 0.8333, 0.1667, 0.2196], ["C", 0.1667, 0.6667, 0.2334], ["C", 0.3333, 0.0, 0.2334], ["C", 0.1667, 0.1667, 0.2334], ["C", 0.3333, 0.5, 0.2334], ["C", 0.5, 0.8333, 0.2334], ["C", 0.5, 0.3333, 0.2334], ["C", 0.6667, 0.6667, 0.2334], ["C", 0.8333, 0.0, 0.2334], ["C", 0.6667, 0.1667, 0.2334], ["C", 0.8333, 0.5, 0.2334], ["C", 0.0, 0.8333, 0.2334], ["C", 0.0, 0.3333, 0.2334], ["H", 0.1667, 0.6667, 0.2567], ["H", 0.3333, 0.0, 0.2567], ["H", 0.1667, 0.1667, 0.2567], ["H", 0.3333, 0.5, 0.2567], ["H", 0.5, 0.8333, 0.2567], ["H", 0.5, 0.3333, 0.2567], ["H", 0.6667, 0.6667, 0.2567], ["H", 0.8333, 0.0, 0.2567], ["H", 0.6667, 0.1667, 0.2567], ["H", 0.8333, 0.5, 0.2567], ["H", 0.0, 0.8333, 0.2567], ["H", 0.0, 0.3333, 0.2567], ["La", 0.2749, 0.7311, 0.9305], ["O", 0.225, 0.0036, 0.8557], ["O", 0.0232, 0.4578, 0.6955], ["O", 0.8926, 0.9108, 0.8924], ["Y", 0.1756, 0.2046, 0.6643], ["O", 0.6067, 0.976, 0.8995], ["La", 0.4307, 0.3434, 0.9337], ["O", 0.3806, 0.1663, 0.6926], ["O", 0.6667, 0.3373, 0.9611], ["La", 0.7968, 0.0587, 0.8667], ["O", 0.1848, 0.211, 0.9112], ["O", 0.3103, 0.8186, 0.691], ["O", 0.4922, 0.5137, 0.6335], ["O", 0.4928, 0.2184, 0.7868], ["O", 0.0194, 0.498, 0.9624], ["O", 0.1143, 0.5314, 0.8154], ["Y", 0.9593, 0.588, 0.7988], ["La", 0.4559, 0.6722, 0.6687], ["O", 0.6502, 0.6499, 0.6914], ["La", 0.3948, 0.6963, 0.8188], ["O", 0.4672, 0.3968, 0.8454], ["O", 0.6349, 0.6376, 0.7882], ["O", 0.3119, 0.4895, 0.7847], ["O", 0.6012, 0.0668, 0.7448], ["La", 0.3739, 0.8439, 0.7422], ["O", 0.8334, 0.8714, 0.7477], ["O", 0.3252, 0.4165, 0.6877], ["O", 0.0639, 0.6961, 0.756], ["La", 0.6572, 0.3781, 0.8675], ["Y", 0.0486, 0.3147, 0.9351], ["Y", 0.1107, 0.654, 0.6652], ["O", 0.1558, 0.3351, 0.6331], ["O", 0.5243, 0.5315, 0.9643], ["O", 0.8826, 0.5525, 0.8464], ["O", 0.9714, 0.7054, 0.6964], ["O", 0.6609, 0.8209, 0.6352], ["La", 0.0652, 0.4979, 0.8677], ["La", 0.853, 0.8296, 0.6638], ["O", 0.5173, 0.0081, 0.6342], ["La", 0.2537, 0.009, 0.7998], ["O", 0.8316, 0.6573, 0.6333], ["La", 0.8274, 0.2976, 0.6629], ["Y", 0.5012, 0.2182, 0.7351], ["O", 0.3333, 0.176, 0.6346], ["O", 0.0326, 0.2626, 0.8492], ["O", 0.1863, 0.5033, 0.9088], ["Y", 0.63, 0.6528, 0.7387], ["O", 0.4949, 0.1844, 0.9009], ["La", 0.86, 0.1032, 0.7361], ["La", 0.0601, 0.8962, 0.7277], ["O", 0.0073, 0.0576, 0.6987], ["Y", 0.9111, 0.5046, 0.728], ["O", 0.3025, 0.6651, 0.6339], ["La", 0.1232, 0.981, 0.9327], ["La", 0.8075, 0.866, 0.8006], ["La", 0.7111, 0.7526, 0.9303], ["Y", 0.6596, 0.1552, 0.7931], ["La", 0.4396, 0.9853, 0.8663], ["O", 0.4874, 0.9885, 0.9632], ["O", 0.3202, 0.1488, 0.9641], ["O", 0.0653, 0.2934, 0.7495], ["O", 0.6665, 0.8509, 0.9659], ["O", 0.8395, 0.1774, 0.9623], ["O", 0.837, 0.1514, 0.6323], ["O", 0.3446, 0.6595, 0.9664], ["O", 0.8403, 0.6803, 0.9627], ["O", 0.2994, 0.7336, 0.8613], ["Y", 0.3564, 0.0031, 0.6602], ["O", 0.8252, 0.3882, 0.7734], ["O", 0.6648, 0.3322, 0.6341], ["Y", 0.2824, 0.4359, 0.7333], ["O", 0.9869, 0.0007, 0.9646], ["O", 0.7011, 0.3575, 0.7061], ["O", 0.983, 0.4886, 0.6328], ["O", 0.0452, 0.7036, 0.9059], ["O", 0.0172, 0.0142, 0.6336], ["Y", 0.4578, 0.4036, 0.796], ["O", 0.4154, 0.905, 0.7982], ["O", 0.1659, 0.8396, 0.6347], ["O", 0.2025, 0.3391, 0.9661], ["O", 0.6839, 0.5281, 0.9079], ["O", 0.9986, 0.8189, 0.8112], ["O", 0.65, 0.8689, 0.8357], ["O", 0.1691, 0.8302, 0.9639], ["O", 0.8516, 0.3324, 0.9057], ["La", 0.2317, 0.2294, 0.861], ["O", 0.8472, 0.1065, 0.7881], ["Y", 0.8636, 0.5223, 0.9338], ["Y", 0.6475, 0.1421, 0.9337], ["Y", 0.0822, 0.3161, 0.7982], ["O", 0.655, 0.1642, 0.8424], ["O", 0.2868, 0.0094, 0.7483], ["O", 0.4432, 0.6742, 0.7292], ["La", 0.5512, 0.4055, 0.6701], ["La", 0.9895, 0.7946, 0.865], ["O", 0.4755, 0.4124, 0.7441], ["O", 0.2168, 0.2077, 0.8071]]}, "structure_after_r2scan": {"lattice_angstrom": [[9.228, 5.328, 0.0], [-9.228, 5.328, 0.0], [0.0, 0.0, 45.856]], "sites_fractional": [["Si", 0.9936, 0.4952, 0.5965], ["Si", 0.1628, 0.8331, 0.5981], ["Si", 0.0011, 0.0017, 0.5976], ["Si", 0.1627, 0.3346, 0.5976], ["Si", 0.3247, 0.665, 0.5978], ["Si", 0.3312, 0.1691, 0.5982], ["Si", 0.4964, 0.5022, 0.5978], ["Si", 0.6636, 0.8294, 0.5991], ["Si", 0.5045, 0.0007, 0.5984], ["Si", 0.6639, 0.3317, 0.5976], ["Si", 0.8304, 0.6618, 0.5975], ["Si", 0.8333, 0.1615, 0.5968], ["C", 0.1606, 0.6658, 0.584], ["C", 0.3334, 0.0006, 0.5856], ["C", 0.1662, 0.1682, 0.5839], ["C", 0.3301, 0.5012, 0.5841], ["C", 0.4973, 0.8309, 0.5851], ["C", 0.4979, 0.3341, 0.5847], ["C", 0.665, 0.6654, 0.5842], ["C", 0.8309, 0.9948, 0.5841], ["C", 0.6671, 0.1665, 0.584], ["C", 0.8292, 0.4968, 0.5834], ["C", 0.9978, 0.8326, 0.5844], ["C", 0.9969, 0.3314, 0.5832], ["Si", 0.1654, 0.6665, 0.5427], ["Si", 0.3334, 0.0001, 0.5434], ["Si", 0.1667, 0.167, 0.5428], ["Si", 0.3328, 0.5003, 0.5429], ["Si", 0.4998, 0.8327, 0.5433], ["Si", 0.4996, 0.3335, 0.543], ["Si", 0.6664, 0.6667, 0.543], ["Si", 0.8327, 0.9984, 0.5429], ["Si", 0.6668, 0.1667, 0.5428], ["Si", 0.8323, 0.4992, 0.5425], ["Si", 0.9996, 0.8331, 0.543], ["Si", 0.9994, 0.3329, 0.5425], ["C", 0.1667, 0.5, 0.5291], ["C", 0.3333, 0.8333, 0.5291], ["C", 0.1667, 1.0, 0.5291], ["C", 0.3333, 0.3333, 0.5291], ["C", 0.5, 0.6667, 0.5291], ["C", 0.5, 0.1667, 0.5291], ["C", 0.6667, 0.5, 0.5291], ["C", 0.8333, 0.8333, 0.5291], ["C", 0.6667, 1.0, 0.5291], ["C", 0.8333, 0.3333, 0.5291], ["C", 0.0, 0.6667, 0.5291], ["C", 0.0, 0.1667, 0.5291], ["Si", 0.1667, 0.5, 0.4878], ["Si", 0.3333, 0.8333, 0.4878], ["Si", 0.1667, 1.0, 0.4878], ["Si", 0.3333, 0.3333, 0.4878], ["Si", 0.5, 0.6667, 0.4878], ["Si", 0.5, 0.1667, 0.4878], ["Si", 0.6667, 0.5, 0.4878], ["Si", 0.8333, 0.8333, 0.4878], ["Si", 0.6667, 1.0, 0.4878], ["Si", 0.8333, 0.3333, 0.4878], ["Si", 0.0, 0.6667, 0.4878], ["Si", 0.0, 0.1667, 0.4878], ["C", 0.1667, 0.6667, 0.474], ["C", 0.3333, 0.0, 0.474], ["C", 0.1667, 0.1667, 0.474], ["C", 0.3333, 0.5, 0.474], ["C", 0.5, 0.8333, 0.474], ["C", 0.5, 0.3333, 0.474], ["C", 0.6667, 0.6667, 0.474], ["C", 0.8333, 0.0, 0.474], ["C", 0.6667, 0.1667, 0.474], ["C", 0.8333, 0.5, 0.474], ["C", 0.0, 0.8333, 0.474], ["C", 0.0, 0.3333, 0.474], ["Si", 0.1667, 0.6667, 0.4329], ["Si", 0.3333, 0.0, 0.4329], ["Si", 0.1667, 0.1667, 0.4329], ["Si", 0.3333, 0.5, 0.4329], ["Si", 0.5, 0.8333, 0.4329], ["Si", 0.5, 0.3333, 0.4329], ["Si", 0.6667, 0.6667, 0.4329], ["Si", 0.8333, 0.0, 0.4329], ["Si", 0.6667, 0.1667, 0.4329], ["Si", 0.8333, 0.5, 0.4329], ["Si", 0.0, 0.8333, 0.4329], ["Si", 0.0, 0.3333, 0.4329], ["C", 1.0, 0.5, 0.4193], ["C", 0.1667, 0.8333, 0.4193], ["C", 0.0, 0.0, 0.4193], ["C", 0.1667, 0.3333, 0.4193], ["C", 0.3333, 0.6667, 0.4193], ["C", 0.3333, 0.1667, 0.4193], ["C", 0.5, 0.5, 0.4193], ["C", 0.6667, 0.8333, 0.4193], ["C", 0.5, 1.0, 0.4193], ["C", 0.6667, 0.3333, 0.4193], ["C", 0.8333, 0.6667, 0.4193], ["C", 0.8333, 0.1667, 0.4193], ["Si", 1.0, 0.5, 0.378], ["Si", 0.1667, 0.8333, 0.378], ["Si", 0.0, 0.0, 0.378], ["Si", 0.1667, 0.3333, 0.378], ["Si", 0.3333, 0.6667, 0.378], ["Si", 0.3333, 0.1667, 0.378], ["Si", 0.5, 0.5, 0.378], ["Si", 0.6667, 0.8333, 0.378], ["Si", 0.5, 1.0, 0.378], ["Si", 0.6667, 0.3333, 0.378], ["Si", 0.8333, 0.6667, 0.378], ["Si", 0.8333, 0.1667, 0.378], ["C", 0.1667, 0.6667, 0.3642], ["C", 0.3333, 0.0, 0.3642], ["C", 0.1667, 0.1667, 0.3642], ["C", 0.3333, 0.5, 0.3642], ["C", 0.5, 0.8333, 0.3642], ["C", 0.5, 0.3333, 0.3642], ["C", 0.6667, 0.6667, 0.3642], ["C", 0.8333, 0.0, 0.3642], ["C", 0.6667, 0.1667, 0.3642], ["C", 0.8333, 0.5, 0.3642], ["C", 0.0, 0.8333, 0.3642], ["C", 0.0, 0.3333, 0.3642], ["H", 0.1667, 0.6667, 0.3409], ["H", 0.3333, 0.0, 0.3409], ["H", 0.1667, 0.1667, 0.3409], ["H", 0.3333, 0.5, 0.3409], ["H", 0.5, 0.8333, 0.3409], ["H", 0.5, 0.3333, 0.3409], ["H", 0.6667, 0.6667, 0.3409], ["H", 0.8333, 0.0, 0.3409], ["H", 0.6667, 0.1667, 0.3409], ["H", 0.8333, 0.5, 0.3409], ["H", 0.0, 0.8333, 0.3409], ["H", 0.0, 0.3333, 0.3409], ["Si", 0.0071, 0.4998, 0.9988], ["Si", 0.1681, 0.8323, 0.9999], ["Si", 0.9975, 0.0019, 0.0008], ["Si", 0.1769, 0.3351, 0.0012], ["Si", 0.3376, 0.6655, 0.0016], ["Si", 0.3298, 0.1607, 0.0003], ["Si", 0.5059, 0.5085, 0.9998], ["Si", 0.6671, 0.8384, 0.001], ["Si", 0.4965, 0.9957, 0.9991], ["Si", 0.6664, 0.3333, 0.998], ["Si", 0.8364, 0.6716, 0.9989], ["Si", 0.8355, 0.1683, 0.9988], ["C", 0.1685, 0.6662, 0.0135], ["C", 0.3334, 0.998, 0.0139], ["C", 0.1671, 0.1647, 0.0144], ["C", 0.3388, 0.5016, 0.015], ["C", 0.5004, 0.8343, 0.0146], ["C", 0.5, 0.3341, 0.0118], ["C", 0.6717, 0.6715, 0.0137], ["C", 0.8337, 0.0036, 0.0142], ["C", 0.6666, 0.1669, 0.012], ["C", 0.8361, 0.501, 0.0112], ["C", 0.0018, 0.835, 0.0132], ["C", 0.0044, 0.3334, 0.0128], ["Si", 0.1667, 0.6664, 0.0548], ["Si", 0.3332, 0.9994, 0.0549], ["Si", 0.1665, 0.1659, 0.0552], ["Si", 0.3345, 0.5002, 0.0554], ["Si", 0.5, 0.8337, 0.0552], ["Si", 0.4999, 0.3333, 0.0542], ["Si", 0.6676, 0.6676, 0.0548], ["Si", 0.8333, 0.001, 0.055], ["Si", 0.6664, 0.1665, 0.0541], ["Si", 0.8338, 0.5, 0.0539], ["Si", 0.0002, 0.8335, 0.0546], ["Si", 0.0006, 0.3332, 0.0545], ["C", 0.1667, 0.5, 0.0685], ["C", 0.3333, 0.8333, 0.0685], ["C", 0.1667, 1.0, 0.0685], ["C", 0.3333, 0.3333, 0.0685], ["C", 0.5, 0.6667, 0.0685], ["C", 0.5, 0.1667, 0.0685], ["C", 0.6667, 0.5, 0.0685], ["C", 0.8333, 0.8333, 0.0685], ["C", 0.6667, 1.0, 0.0685], ["C", 0.8333, 0.3333, 0.0685], ["C", 0.0, 0.6667, 0.0685], ["C", 0.0, 0.1667, 0.0685], ["Si", 0.1667, 0.5, 0.1098], ["Si", 0.3333, 0.8333, 0.1098], ["Si", 0.1667, 1.0, 0.1098], ["Si", 0.3333, 0.3333, 0.1098], ["Si", 0.5, 0.6667, 0.1098], ["Si", 0.5, 0.1667, 0.1098], ["Si", 0.6667, 0.5, 0.1098], ["Si", 0.8333, 0.8333, 0.1098], ["Si", 0.6667, 1.0, 0.1098], ["Si", 0.8333, 0.3333, 0.1098], ["Si", 0.0, 0.6667, 0.1098], ["Si", 0.0, 0.1667, 0.1098], ["C", 0.1667, 0.6667, 0.1236], ["C", 0.3333, 0.0, 0.1236], ["C", 0.1667, 0.1667, 0.1236], ["C", 0.3333, 0.5, 0.1236], ["C", 0.5, 0.8333, 0.1236], ["C", 0.5, 0.3333, 0.1236], ["C", 0.6667, 0.6667, 0.1236], ["C", 0.8333, 0.0, 0.1236], ["C", 0.6667, 0.1667, 0.1236], ["C", 0.8333, 0.5, 0.1236], ["C", 0.0, 0.8333, 0.1236], ["C", 0.0, 0.3333, 0.1236], ["Si", 0.1667, 0.6667, 0.1647], ["Si", 0.3333, 0.0, 0.1647], ["Si", 0.1667, 0.1667, 0.1647], ["Si", 0.3333, 0.5, 0.1647], ["Si", 0.5, 0.8333, 0.1647], ["Si", 0.5, 0.3333, 0.1647], ["Si", 0.6667, 0.6667, 0.1647], ["Si", 0.8333, 0.0, 0.1647], ["Si", 0.6667, 0.1667, 0.1647], ["Si", 0.8333, 0.5, 0.1647], ["Si", 0.0, 0.8333, 0.1647], ["Si", 0.0, 0.3333, 0.1647], ["C", 1.0, 0.5, 0.1783], ["C", 0.1667, 0.8333, 0.1783], ["C", 0.0, 0.0, 0.1783], ["C", 0.1667, 0.3333, 0.1783], ["C", 0.3333, 0.6667, 0.1783], ["C", 0.3333, 0.1667, 0.1783], ["C", 0.5, 0.5, 0.1783], ["C", 0.6667, 0.8333, 0.1783], ["C", 0.5, 1.0, 0.1783], ["C", 0.6667, 0.3333, 0.1783], ["C", 0.8333, 0.6667, 0.1783], ["C", 0.8333, 0.1667, 0.1783], ["Si", 1.0, 0.5, 0.2196], ["Si", 0.1667, 0.8333, 0.2196], ["Si", 0.0, 0.0, 0.2196], ["Si", 0.1667, 0.3333, 0.2196], ["Si", 0.3333, 0.6667, 0.2196], ["Si", 0.3333, 0.1667, 0.2196], ["Si", 0.5, 0.5, 0.2196], ["Si", 0.6667, 0.8333, 0.2196], ["Si", 0.5, 1.0, 0.2196], ["Si", 0.6667, 0.3333, 0.2196], ["Si", 0.8333, 0.6667, 0.2196], ["Si", 0.8333, 0.1667, 0.2196], ["C", 0.1667, 0.6667, 0.2334], ["C", 0.3333, 0.0, 0.2334], ["C", 0.1667, 0.1667, 0.2334], ["C", 0.3333, 0.5, 0.2334], ["C", 0.5, 0.8333, 0.2334], ["C", 0.5, 0.3333, 0.2334], ["C", 0.6667, 0.6667, 0.2334], ["C", 0.8333, 0.0, 0.2334], ["C", 0.6667, 0.1667, 0.2334], ["C", 0.8333, 0.5, 0.2334], ["C", 0.0, 0.8333, 0.2334], ["C", 0.0, 0.3333, 0.2334], ["H", 0.1667, 0.6667, 0.2567], ["H", 0.3333, 0.0, 0.2567], ["H", 0.1667, 0.1667, 0.2567], ["H", 0.3333, 0.5, 0.2567], ["H", 0.5, 0.8333, 0.2567], ["H", 0.5, 0.3333, 0.2567], ["H", 0.6667, 0.6667, 0.2567], ["H", 0.8333, 0.0, 0.2567], ["H", 0.6667, 0.1667, 0.2567], ["H", 0.8333, 0.5, 0.2567], ["H", 0.0, 0.8333, 0.2567], ["H", 0.0, 0.3333, 0.2567], ["La", 0.271, 0.7268, 0.9313], ["O", 0.2224, 0.9961, 0.8556], ["O", 0.0272, 0.4531, 0.6951], ["O", 0.8889, 0.9044, 0.8916], ["Y", 0.1677, 0.2005, 0.6631], ["O", 0.6052, 0.9694, 0.9004], ["La", 0.428, 0.3367, 0.9347], ["O", 0.3923, 0.1619, 0.693], ["O", 0.6648, 0.3337, 0.9611], ["La", 0.7935, 0.0512, 0.8674], ["O", 0.1835, 0.2072, 0.9109], ["O", 0.3108, 0.8147, 0.6906], ["O", 0.4912, 0.5095, 0.6336], ["O", 0.4916, 0.2117, 0.7871], ["O", 0.0186, 0.4966, 0.9624], ["O", 0.1113, 0.524, 0.8157], ["Y", 0.9592, 0.5815, 0.799], ["La", 0.4521, 0.6634, 0.6677], ["O", 0.6477, 0.6452, 0.6916], ["La", 0.3921, 0.6897, 0.8185], ["O", 0.4616, 0.3866, 0.8451], ["O", 0.6239, 0.6302, 0.7885], ["O", 0.3041, 0.4785, 0.7849], ["O", 0.6006, 0.0585, 0.7445], ["La", 0.3678, 0.8376, 0.7411], ["O", 0.8264, 0.8607, 0.7481], ["O", 0.3224, 0.4069, 0.6877], ["O", 0.0656, 0.6894, 0.7564], ["La", 0.6536, 0.3709, 0.8678], ["Y", 0.0478, 0.3109, 0.9358], ["Y", 0.111, 0.6498, 0.6645], ["O", 0.1554, 0.3363, 0.6328], ["O", 0.5232, 0.5288, 0.964], ["O", 0.8794, 0.5454, 0.8463], ["O", 0.9725, 0.6979, 0.6969], ["O", 0.66, 0.8182, 0.6354], ["La", 0.0623, 0.4914, 0.8682], ["La", 0.851, 0.8223, 0.6631], ["O", 0.5186, 0.0079, 0.6341], ["La", 0.2513, 0.0019, 0.7998], ["O", 0.8318, 0.6538, 0.6331], ["La", 0.8253, 0.2949, 0.662], ["Y", 0.5041, 0.2137, 0.7352], ["O", 0.3305, 0.174, 0.6349], ["O", 0.0279, 0.255, 0.8492], ["O", 0.1849, 0.4992, 0.9089], ["Y", 0.6222, 0.6429, 0.7386], ["O", 0.4929, 0.1781, 0.9011], ["La", 0.8541, 0.094, 0.736], ["La", 0.0545, 0.8864, 0.7279], ["O", 0.0034, 0.0478, 0.6987], ["Y", 0.9172, 0.4971, 0.728], ["O", 0.3026, 0.6639, 0.6336], ["La", 0.1149, 0.9747, 0.9332], ["La", 0.8019, 0.8561, 0.8006], ["La", 0.6992, 0.743, 0.9307], ["Y", 0.6541, 0.1431, 0.7936], ["La", 0.4369, 0.9781, 0.8673], ["O", 0.4858, 0.9867, 0.9635], ["O", 0.3164, 0.1438, 0.9643], ["O", 0.0569, 0.2909, 0.749], ["O", 0.6671, 0.8509, 0.9657], ["O", 0.8389, 0.1777, 0.9625], ["O", 0.8381, 0.1506, 0.6322], ["O", 0.3451, 0.6586, 0.9664], ["O", 0.8396, 0.6797, 0.9624], ["O", 0.2968, 0.7268, 0.861], ["Y", 0.356, 1.0, 0.6594], ["O", 0.8243, 0.3808, 0.7744], ["O", 0.6628, 0.3298, 0.6339], ["Y", 0.2754, 0.4267, 0.7327], ["O", 0.9872, 0.0037, 0.9649], ["O", 0.705, 0.3555, 0.707], ["O", 0.982, 0.4866, 0.6325], ["O", 0.042, 0.6971, 0.9057], ["O", 0.0134, 0.0098, 0.6335], ["Y", 0.4502, 0.3939, 0.7958], ["O", 0.4133, 0.8982, 0.7979], ["O", 0.1633, 0.8359, 0.6348], ["O", 0.2022, 0.3379, 0.9662], ["O", 0.6804, 0.5213, 0.9077], ["O", 0.9962, 0.8127, 0.8109], ["O", 0.6474, 0.865, 0.8355], ["O", 0.1666, 0.8278, 0.9639], ["O", 0.8487, 0.3283, 0.9055], ["La", 0.2275, 0.2213, 0.8612], ["O", 0.8433, 0.0969, 0.788], ["Y", 0.8601, 0.5181, 0.9345], ["Y", 0.6461, 0.1376, 0.9346], ["Y", 0.0756, 0.3081, 0.7981], ["O", 0.6482, 0.1559, 0.8429], ["O", 0.2835, 0.0059, 0.7483], ["O", 0.4365, 0.6654, 0.7295], ["La", 0.549, 0.3989, 0.6701], ["La", 0.9861, 0.7868, 0.8652], ["O", 0.4694, 0.4035, 0.7443], ["O", 0.2096, 0.1976, 0.8065]]}, "definitions": "The barrier for holes is the channel's valence edge less the insulator's, and that for electrons is the insulator's conduction edge less the channel's. By our own rule, the glass's valence edge passes over one filled level for every 20 anions, which in oxides usually puts it 0.2 to 0.7 eV under the highest, and with nitrogen can put it further. Its conduction edge passes over up to as many empty levels that are spread over fewer than ten atoms.", "notes_on_the_results": {"caveats": ["Half or more of this design's stacks partly crystallised, so its mean barriers aren't those of a wholly amorphous insulator."]}, "run_times": ["r²SCAN and HSE06 on the channel's crystal (8 atoms): 8 s on 16 vCPUs (Intel Xeon).", "melt, quench and vibrations of the glass with PET-MAD, 6 runs (95 atoms): 1,026 to 1,241 s each on 4 vCPUs (AMD EPYC, Intel Xeon).", "r²SCAN relaxation of the glass in the DFT code, 6 runs (95 atoms): 117 to 526 s each on 16 vCPUs (AMD EPYC).", "levels of the glass in the DFT code, once with HSE06 and twice with dielectric-dependent PBE0, 6 runs (95 atoms): 269 to 451 s each on 16 vCPUs (AMD EPYC).", "melt and quench of the insulator on the channel with PET-MAD, 10 runs (265 atoms): 1,168 to 1,535 s each on 16 vCPUs (AMD EPYC).", "r²SCAN relaxation of the stack in the DFT code, 10 runs (361 atoms): 256 to 738 s each on 16 vCPUs (AMD EPYC, Intel Xeon)."]}